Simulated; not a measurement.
{"formula": "SrSn(PO4)2", "space_group": "C2/m", "property": "dielectric response", "method": {"name": "r²SCAN perturbation theory, at 0 K", "program": "dft", "known_error": "In our tests against measurements, in r²SCAN, electronic permittivities of main-group and closed-shell compounds were typically 4% too high (65 crystals)."}, "notes": ["The indices and the reflectance, at normal incidence, hold well below the gap and above the vibrations, and the polarisability is by Clausius and Mossotti's relation. A single permittivity is a mean over directions, and the single index and the reflectance follow from the mean electronic permittivity. The principal indices are listed lowest first, and the birefringence is their spread.", "Tensors have x along a and y in the plane of a and b, and a Born tensor is that of the atom at its site's listed position, with a row for each direction of the field. An element's sites are numbered in the structure's order.", "The listed frequencies are harmonic, at Γ and transverse, with each degenerate set given once, and a negative one is imaginary. Stability away from Γ wasn't calculated.", "The values leave out spin–orbit coupling.", "The remaining notes are on the crystal's structure and ground state.", "The gap in r²SCAN is typically 20 to 30% too narrow, by our tests."], "caution": "Some of these results are doubtful; see the notes after them.", "values": {"static_permittivity": null, "electronic_permittivity": 2.77, "ionic_permittivity": null, "refractive_index": 1.66, "principal_refractive_indices": [1.65, 1.668, 1.676], "birefringence": 0.026, "reflectance_below_the_gap": 0.062, "electronic_polarisability_Å3_per_formula_unit": 14.2, "static_permittivity_tensor": null, "electronic_permittivity_tensor": [[2.75, 0, -0.04], [0, 2.78, 0], [-0.04, 0, 2.78]], "born_charges_e": [{"site": "Sr", "mean": 2.59, "tensor": [[2.43, 0, 0.02], [0, 2.37, 0], [-0.27, 0, 2.98]]}, {"site": "Sn", "mean": 4.21, "tensor": [[4.38, 0, -0.5], [0, 4.42, 0], [0.43, 0, 3.83]]}, {"site": "P", "mean": 3.56, "tensor": [[3.47, 0, 0.53], [0, 3.9, 0], [-0.38, 0, 3.32]]}, {"site": "O1", "mean": -1.69, "tensor": [[-2.29, 0, -0.97], [0, -1.13, 0], [-0.63, 0, -1.65]]}, {"site": "O2", "mean": -1.63, "tensor": [[-1.63, 0, 0.35], [0, -1.27, 0], [0.55, 0, -1.98]]}, {"site": "O3", "mean": -1.82, "tensor": [[-1.47, -0.77, 0.17], [-0.77, -2.45, 0.31], [0.19, 0.31, -1.54]]}], "infrared_active_frequencies_cm-1": [-21, 91, 113, 157, 204, 205, 263, 269, 381, 422, 475, 531, 568, 653, 955, 973, 1054, 1132], "permittivity_that_each_adds": null, "other_optical_frequencies_cm-1": [122, 161, 206, 212, 282, 367, 420, 486, 537, 560, 665, 932, 970, 1032, 1202], "highest_polar_longitudinal_frequency_cm-1": 1214}, "structure": {"cell": {"a": 8.074, "b": 5.26, "c": 7.539, "beta": 93.51}, "sites": [["Sr", "2a", 0, 0, 0], ["Sn", "2c", 0, 0, 0.5], ["P", "4i", 0.3685, 0, 0.7183], ["O", "4i", 0.2453, 0, 0.5559], ["O", "4i", 0.2996, 0, 0.8993], ["O", "8j", 0.0204, 0.2591, 0.2977]], "relaxed_in": "r²SCAN", "starting_structure": "a calculated one from the Open Quantum Materials Database"}, "ground_state": {"method": "r²SCAN", "program": "dft", "energy_above_hull_meV_per_atom": 0, "magnetic_order": "none"}, "notes_on_the_results": {"notes": ["The static permittivity is too unsure to count as a result. A polar vibration, at 21i cm⁻¹, is too near zero to tell whether the crystal would distort, since for such a vibration a real frequency under 24 cm⁻¹ can't be told from an imaginary one. From the electrons and the real vibrations alone, the static permittivity would be 7.32 along b, and from 6.42 to 7.64 in the plane of a and c, with a mean of 7.13. That leaves out a polar vibration that came out imaginary or at zero, so a real crystal's value may be far higher for a field along that vibration's dipole.", "The lowest optical vibration's kinetic energy is 53% Sr and 40% O, and the highest one's 57% O and 43% P.", "By site, the lowest vibration's kinetic energy is 53% Sr, 21% O2 and 14% O3.", "The structure's symmetry forbids piezoelectricity."]}, "run_times": {"this_property": ["r²SCAN DFPT Γ-point phonons, permittivity and Born charges with their ground state (12 atoms, 63 k-points, further k-points of its own for the field's response): 36 s on 16 vCPUs (Intel Xeon)."]}}